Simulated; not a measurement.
{"formula": "Sr2Mn(OH)6", "space_group": "P2_1/c", "property": "dielectric response", "method": {"name": "r²SCAN+U (U = 1.7 eV on Mn) finite displacements for the vibrations and the Born charges, by forces and Berry phases, and HSE06 perturbation theory for the electronic permittivity, at 0 K, in its magnetic order", "program": "dft", "known_error": "In our tests of this method on magnetic insulators in which HSE06 gave a value, most of them with a U, the electronic permittivity was typically 5% from the measured one (12 crystals, whose mean errors reached 10%), and the static one typically 7% (15, many measured at room temperature, whose mean errors reached 21%), but no tested crystal was molecular or hydrogen-bonded."}, "notes": ["Perturbation theory here doesn't take r²SCAN with spin, so the electronic permittivity is HSE06's, on the same structure.", "Harmonic stretches of bonds to H lie several per cent above the real ones.", "Any group that turns in the real crystal, and would add to the static permittivity, is held here in one orientation.", "The indices and the reflectance, at normal incidence, hold well below the gap and above the vibrations, and the polarisability is by Clausius and Mossotti's relation. A single permittivity is a mean over directions, and the single index and the reflectance follow from the mean electronic permittivity. The principal indices are listed lowest first, and the birefringence is their spread.", "Tensors have x along a and y in the plane of a and b, and a Born tensor is that of the atom at its site's listed position, with a row for each direction of the field. An element's sites are numbered in the structure's order.", "The listed frequencies are harmonic, at Γ and transverse, with each degenerate set given once. Stability away from Γ wasn't calculated.", "The remaining notes are on the crystal's structure and ground state.", "In our tests on oxides of divalent Mn or Ni, the gap in r²SCAN with a U was mostly too narrow, by up to 1.8 eV.", "r²SCAN+U can choose the wrong magnetic order, or give one to a crystal that really has none."], "structure": {"cell": {"a": 5.802, "b": 6.238, "c": 9.996, "beta": 125}, "sites": [["Sr", "4e", 0.2799, 0.0744, 0.747], ["Mn", "2a", 0, 0, 0], ["O", "4e", 0.1428, 0.0354, 0.2546], ["O", "4e", 0.229, 0.711, 0.0532], ["O", "4e", 0.3812, 0.2081, 0.0577], ["H", "4e", 0.2947, 0.5673, 0.8146], ["H", "4e", 0.309, 0.6996, 0.9914], ["H", "4e", 0.287, 0.1856, 0.4713]], "relaxed_in": "r²SCAN+U (U = 1.7 eV on Mn)", "starting_structure": "a measured one from the Crystallography Open Database"}, "values": {"static_permittivity": 13.6, "electronic_permittivity": 2.84, "ionic_permittivity": 10.8, "refractive_index": 1.69, "principal_refractive_indices": [1.684, 1.685, 1.69], "birefringence": 0.005, "reflectance_below_the_gap": 0.065, "electronic_polarisability_Å3_per_formula_unit": 13.5, "static_permittivity_tensor": [[14.2, 0, 3.6], [0, 9.42, 0], [3.6, 0, 17.3]], "electronic_permittivity_tensor": [[2.85, 0, -0.01], [0, 2.84, 0], [-0.01, 0, 2.85]], "born_charges_e": [{"site": "Sr", "mean": 2.44, "tensor": [[2.42, -0.05, 0], [-0.09, 2.5, -0.05], [0, -0.04, 2.4]]}, {"site": "Mn", "mean": 2.24, "tensor": [[2.21, -0.05, 0.01], [-0.01, 2.26, 0], [-0.07, 0.01, 2.24]]}, {"site": "O1", "mean": -1.61, "tensor": [[-1.55, -0.09, 0.1], [-0.12, -1.5, -0.07], [0.15, -0.04, -1.79]]}, {"site": "O2", "mean": -1.55, "tensor": [[-1.48, 0.04, -0.1], [0.01, -1.7, 0.12], [-0.13, 0.06, -1.48]]}, {"site": "O3", "mean": -1.69, "tensor": [[-1.77, -0.21, 0.05], [-0.17, -1.67, -0.03], [0.01, -0.01, -1.64]]}, {"site": "H1", "mean": 0.43, "tensor": [[0.43, 0.12, 0.08], [0.11, 0.46, 0.11], [0.07, 0.11, 0.4]]}, {"site": "H2", "mean": 0.4, "tensor": [[0.5, 0.06, -0.04], [0.07, 0.34, 0.03], [0.02, 0.05, 0.37]]}, {"site": "H3", "mean": 0.47, "tensor": [[0.35, -0.04, -0.1], [-0.03, 0.44, 0.13], [-0.08, 0.14, 0.61]]}], "infrared_active_frequencies_cm-1": [83, 96, 98, 114, 122, 134, 147, 158, 169, 183, 191, 201, 210, 224, 227, 245, 247, 264, 265, 289, 293, 312, 335, 339, 354, 406, 408, 646, 655, 656, 666, 708, 717, 787, 801, 846, 861, 917, 945, 3611, 3612, 3622, 3624, 3723, 3724], "permittivity_that_each_adds": [0.01, 0.76, 0.02, 4.6, 0.02, 0.35, 0.06, 0.2, 0.57, 0.92, 0.05, 0.61, 0.17, 0.25, 0.0, 0.27, 0.01, 0.51, 0.57, 0.12, 0.04, 0.0, 0.02, 0.01, 0.08, 0.05, 0.13, 0.08, 0.01, 0.02, 0.0, 0.1, 0.04, 0.01, 0.02, 0.05, 0.0, 0.04, 0.0, 0.01, 0.0, 0.0, 0.0, 0.01, 0.0], "other_optical_frequencies_cm-1": [86, 91, 111, 113, 116, 135, 172, 183, 193, 196, 200, 219, 226, 230, 233, 264, 270, 300, 311, 322, 330, 359, 415, 416, 593, 598, 628, 646, 675, 696, 814, 818, 891, 900, 953, 971, 3594, 3594, 3631, 3640, 3721, 3722], "highest_polar_longitudinal_frequency_cm-1": 3734}, "ground_state": {"method": "r²SCAN+U", "program": "dft", "energy_above_hull_meV_per_atom": 0, "magnetic_order": "antiferromagnetic"}, "notes_on_the_results": {"notes": ["Of the 10.8 that the ions add to the mean permittivity, 4.60 comes from the vibration at 114 cm⁻¹ (kinetic energy 61% O and 29% Sr) and 0.92 from that at 183 cm⁻¹ (40% Mn, 38% O and 21% Sr). The lowest vibration that adds 0.1 or more is at 96 cm⁻¹ (48% Sr, 31% Mn and 20% O), and adds 0.76. The polar vibrations' mean frequency, weighted by what each adds and taken over inverse squares, is 138 cm⁻¹.", "The lowest optical vibration's kinetic energy is 74% Sr and 22% O, and the highest one's 94% H.", "The structure's symmetry forbids piezoelectricity.", "For comparison, the crystal was relaxed again and calculated wholly in PBEsol, with a U of 3.9 eV on Mn. Its volume there is 3.2% smaller. Its gap on the k-mesh is then 2.69 eV. That gives a mean electronic permittivity of 3.25 and a static one of 17.2, with the lowest vibration at 77 cm⁻¹. That relaxation, and any run in PBEsol with phonons or Berry phases, count in this record's times, but not in its values."]}, "run_times": {"this_property": ["r²SCAN+U finite-difference Γ-point phonons with their ground state (30 atoms, 60 k-points, spin-polarised): 3.5 min on one H100 GPU.", "r²SCAN+U single point with Berry-phase polarisation, 46 runs (30 atoms, 100 k-points, spin-polarised): 2.3 to 16 min each on 4 vCPUs, summing to 4.4 h.", "HSE06 single point (30 atoms, 18 k-points, spin-polarised): 24 s on 16 vCPUs (AMD EPYC).", "HSE06 DFPT permittivity and Born charges with their ground state (30 atoms, 18 k-points, spin-polarised): 6.5 min on 32 vCPUs (AMD EPYC).", "PBEsol+U single point, 2 runs (30 atoms, spin-polarised): 14 s (36 k-points) and 89 s (140 k-points) on 4 vCPUs (Intel Xeon).", "PBEsol+U relaxation (30 atoms, 36 k-points, spin-polarised, 6 steps): 4 s on one H100 GPU.", "PBEsol+U single point with band energies (30 atoms, 140 k-points, bands at 146 k-points, spin-polarised): 4 s on one H100 GPU.", "PBEsol+U single point with band energies (30 atoms, 140 k-points, bands at 14 k-points, spin-polarised): 28 s on 4 vCPUs (AMD EPYC 9R05).", "PBEsol+U DFPT Γ-point phonons, permittivity and Born charges with their ground state (30 atoms, 60 k-points, 96-point k-mesh for the field's response in a reduced basis, spin-polarised): 3.3 min on one H100 GPU.", "Together these used 21 vCPU-hours and 6.9 min of an H100."]}}